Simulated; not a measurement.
{"series": "elimination from an adsorbed fragment, as the site changes (reaction: BCl₂* + H* → BCl* + HCl(g); crystal: Ge; face: (001)-2×1; cover of the other sites: H)", "what_changes": "the site", "about": "These values are gathered from the members' own records, and the series may have further members that aren't given here. A pair of members is compared in the methods that have both. The methods disagree on it if two put it in opposite orders, each by more than any stated margin, and it's otherwise too close to tell if one is within that margin. Signs are counted likewise. A percentage is null where the mean size is within the margin. Agreement between methods doesn't show that they're right.", "quantities": [{"quantity": "the barrier from the lowest earlier minimum on the surface to the saddle, in eV", "methods_and_checks": ["Plane-wave PAW DFT on slabs in the DFT code, with no zero-point terms. A learned potential proposed the structures, r²SCAN+rVV10 converged them, and any other method is a single point on those. This sort of step hasn't been checked against measurements. Where 17 of our saddles' energies from the gas were set against experiments, mostly for small molecules on silicon and metals, r²SCAN+rVV10 was off by 0.38 eV on average (70% of their mean size), and too low in 16. On the same structures the error was 0.30 eV (55%) in rev-vdW-DF2, 0.28 eV (51%) in RPBE. RPBE has no dispersion term, so can put a state that dispersion binds, as it does a large adsorbed molecule, far too high. The methods' agreement is therefore also counted without it."], "members": [{"member": "at neighbouring atoms of two dimers in one row (Ge–BCl₂ and Ge–H)", "note": "Its own record lists a doubt.", "r²SCAN+rVV10": 2.62, "HSE06-D3(BJ)": 2.73, "rev-vdW-DF2": 2.33, "RPBE": 2.44, "ωB97M-V": 3.19}, {"member": "at the two atoms of one dimer (Ge–BCl₂ and Ge–H)", "note": "Its own record lists a doubt.", "r²SCAN+rVV10": 2.4, "HSE06-D3(BJ)": 2.54, "rev-vdW-DF2": 2.22, "RPBE": 2.35, "ωB97M-V": 2.93}], "agreement": {"margin": 0.03, "all methods but RPBE": {"on_each_member's_sign": {"agree": 2, "disagree": 0}, "on_each_pair's_order": {"agree": 1, "disagree": 0}}, "all methods": {"on_each_member's_sign": {"agree": 2, "disagree": 0}, "on_each_pair's_order": {"agree": 1, "disagree": 0}}, "HSE06-D3(BJ) against r²SCAN+rVV10": {"on_each_member's_sign": {"agree": 2, "disagree": 0}, "on_each_pair's_order": {"agree": 1, "disagree": 0}, "mean_difference": 0.125, "mean_absolute_difference_as_percent_of_the_mean_size": 5.0, "mean_absolute_difference_in_changes_between_members_as_percent_of_their_mean_size": 13.6}, "rev-vdW-DF2 against r²SCAN+rVV10": {"on_each_member's_sign": {"agree": 2, "disagree": 0}, "on_each_pair's_order": {"agree": 1, "disagree": 0}, "mean_difference": -0.235, "mean_absolute_difference_as_percent_of_the_mean_size": 9.4, "mean_absolute_difference_in_changes_between_members_as_percent_of_their_mean_size": 50.0}, "ωB97M-V against r²SCAN+rVV10": {"on_each_member's_sign": {"agree": 2, "disagree": 0}, "on_each_pair's_order": {"agree": 1, "disagree": 0}, "mean_difference": 0.55, "mean_absolute_difference_as_percent_of_the_mean_size": 21.9, "mean_absolute_difference_in_changes_between_members_as_percent_of_their_mean_size": 18.2}, "RPBE against r²SCAN+rVV10": {"on_each_member's_sign": {"agree": 2, "disagree": 0}, "on_each_pair's_order": {"agree": 1, "disagree": 0}, "mean_difference": -0.115, "mean_absolute_difference_as_percent_of_the_mean_size": 4.6, "mean_absolute_difference_in_changes_between_members_as_percent_of_their_mean_size": 59.1}}}, {"quantity": "the largest rise on the whole way from the reactants to the products, any desorption included, in eV", "methods_and_checks": ["Plane-wave PAW DFT on slabs in the DFT code, with no zero-point terms. A learned potential proposed the structures, r²SCAN+rVV10 converged them, and any other method is a single point on those. This sort of step hasn't been checked against measurements. Where 17 of our saddles' energies from the gas were set against experiments, mostly for small molecules on silicon and metals, r²SCAN+rVV10 was off by 0.38 eV on average (70% of their mean size), and too low in 16. On the same structures the error was 0.30 eV (55%) in rev-vdW-DF2, 0.28 eV (51%) in RPBE. RPBE has no dispersion term, so can put a state that dispersion binds, as it does a large adsorbed molecule, far too high. The methods' agreement is therefore also counted without it."], "members": [{"member": "at neighbouring atoms of two dimers in one row (Ge–BCl₂ and Ge–H)", "note": "Its own record lists a doubt.", "r²SCAN+rVV10": 2.62, "HSE06-D3(BJ)": 2.73, "rev-vdW-DF2": 2.33, "RPBE": 2.44, "ωB97M-V": 3.19}, {"member": "at the two atoms of one dimer (Ge–BCl₂ and Ge–H)", "note": "Its own record lists a doubt.", "r²SCAN+rVV10": 2.4, "HSE06-D3(BJ)": 2.54, "rev-vdW-DF2": 2.22, "RPBE": 2.35, "ωB97M-V": 2.93}], "agreement": {"margin": 0.03, "all methods but RPBE": {"on_each_member's_sign": {"agree": 2, "disagree": 0}, "on_each_pair's_order": {"agree": 1, "disagree": 0}}, "all methods": {"on_each_member's_sign": {"agree": 2, "disagree": 0}, "on_each_pair's_order": {"agree": 1, "disagree": 0}}, "HSE06-D3(BJ) against r²SCAN+rVV10": {"on_each_member's_sign": {"agree": 2, "disagree": 0}, "on_each_pair's_order": {"agree": 1, "disagree": 0}, "mean_difference": 0.125, "mean_absolute_difference_as_percent_of_the_mean_size": 5.0, "mean_absolute_difference_in_changes_between_members_as_percent_of_their_mean_size": 13.6}, "rev-vdW-DF2 against r²SCAN+rVV10": {"on_each_member's_sign": {"agree": 2, "disagree": 0}, "on_each_pair's_order": {"agree": 1, "disagree": 0}, "mean_difference": -0.235, "mean_absolute_difference_as_percent_of_the_mean_size": 9.4, "mean_absolute_difference_in_changes_between_members_as_percent_of_their_mean_size": 50.0}, "ωB97M-V against r²SCAN+rVV10": {"on_each_member's_sign": {"agree": 2, "disagree": 0}, "on_each_pair's_order": {"agree": 1, "disagree": 0}, "mean_difference": 0.55, "mean_absolute_difference_as_percent_of_the_mean_size": 21.9, "mean_absolute_difference_in_changes_between_members_as_percent_of_their_mean_size": 18.2}, "RPBE against r²SCAN+rVV10": {"on_each_member's_sign": {"agree": 2, "disagree": 0}, "on_each_pair's_order": {"agree": 1, "disagree": 0}, "mean_difference": -0.115, "mean_absolute_difference_as_percent_of_the_mean_size": 4.6, "mean_absolute_difference_in_changes_between_members_as_percent_of_their_mean_size": 59.1}}}, {"quantity": "the reaction energy, in eV", "methods_and_checks": ["Plane-wave PAW DFT on slabs in the DFT code, with no zero-point terms. A learned potential proposed the structures, r²SCAN+rVV10 converged them, and any other method is a single point on those. This sort of step hasn't been checked against measurements. Where 17 of our saddles' energies from the gas were set against experiments, mostly for small molecules on silicon and metals, r²SCAN+rVV10 was off by 0.38 eV on average (70% of their mean size), and too low in 16. On the same structures the error was 0.30 eV (55%) in rev-vdW-DF2, 0.28 eV (51%) in RPBE. RPBE has no dispersion term, so can put a state that dispersion binds, as it does a large adsorbed molecule, far too high. The methods' agreement is therefore also counted without it."], "members": [{"member": "at neighbouring atoms of two dimers in one row (Ge–BCl₂ and Ge–H)", "note": "Its own record lists a doubt.", "r²SCAN+rVV10": 2.25, "HSE06-D3(BJ)": 2.31, "rev-vdW-DF2": 1.99, "RPBE": 1.84, "ωB97M-V": 2.54}, {"member": "at the two atoms of one dimer (Ge–BCl₂ and Ge–H)", "note": "Its own record lists a doubt.", "r²SCAN+rVV10": 2.33, "HSE06-D3(BJ)": 2.39, "rev-vdW-DF2": 2.06, "RPBE": 1.84, "ωB97M-V": 2.68}], "agreement": {"margin": 0.03, "all methods but RPBE": {"on_each_member's_sign": {"agree": 2, "disagree": 0}, "on_each_pair's_order": {"agree": 1, "disagree": 0}}, "all methods": {"on_each_member's_sign": {"agree": 2, "disagree": 0}, "on_each_pair's_order": {"agree": 0, "disagree": 0, "too_close_to_tell": 1}}, "HSE06-D3(BJ) against r²SCAN+rVV10": {"on_each_member's_sign": {"agree": 2, "disagree": 0}, "on_each_pair's_order": {"agree": 1, "disagree": 0}, "mean_difference": 0.06, "mean_absolute_difference_as_percent_of_the_mean_size": 2.6, "mean_absolute_difference_in_changes_between_members_as_percent_of_their_mean_size": 0.0}, "rev-vdW-DF2 against r²SCAN+rVV10": {"on_each_member's_sign": {"agree": 2, "disagree": 0}, "on_each_pair's_order": {"agree": 1, "disagree": 0}, "mean_difference": -0.265, "mean_absolute_difference_as_percent_of_the_mean_size": 11.6, "mean_absolute_difference_in_changes_between_members_as_percent_of_their_mean_size": 12.5}, "ωB97M-V against r²SCAN+rVV10": {"on_each_member's_sign": {"agree": 2, "disagree": 0}, "on_each_pair's_order": {"agree": 1, "disagree": 0}, "mean_difference": 0.32, "mean_absolute_difference_as_percent_of_the_mean_size": 14.0, "mean_absolute_difference_in_changes_between_members_as_percent_of_their_mean_size": 75.0}, "RPBE against r²SCAN+rVV10": {"on_each_member's_sign": {"agree": 2, "disagree": 0}, "on_each_pair's_order": {"agree": 0, "disagree": 0, "too_close_to_tell": 1}, "mean_difference": -0.45, "mean_absolute_difference_as_percent_of_the_mean_size": 19.7, "mean_absolute_difference_in_changes_between_members_as_percent_of_their_mean_size": 100.0}}}]}